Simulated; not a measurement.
{"material": "R-3m Sb(0001) on P-3m1 HfTe₂(0001)", "family": "joints between two conductors", "design": {"substrate": "HfTe2", "film": "Sb", "fit": 1}, "method": "One abrupt interface between two stoichiometric slabs in vacuum, at 0 K, with the film strained to the substrate. Indices are on the axes of each space group's standard setting. Each crystal was relaxed beforehand in r²SCAN+rVV10 in VASP. The learned potential PET-MAD ranked its faces and endings, and with D3 chose the arrangement, and but for magnetic metals and some other magnets set the film's thinning and inner displacements and each slab's far face, which DFT holds as they are. r²SCAN+rVV10 in our DFT code (PAW, 480 eV, dipole correction) relaxed up to 6 Å on each side of the interface, and the same atoms of each slab alone, for up to three pairs of endings. The values are those of the pair with the highest work of separation less the cost of its two cuts, which is the potential's less what the bare slabs gain in DFT.", "check_against_measurements": {"summary": "The works were compared with published values for 30 pairs. The 6 pairs of solid elements, whose values rest on estimated surface energies, were 0.27 J/m² off (root mean square), but the 24 of a metal on a carbide, nitride or boride, mostly measured as liquid drops and then raised by 28% (the median by which the solid metals' calculated surface energies exceed their liquids' measured surface tensions), were 1.3 J/m² too high on average, and their differences hardly beat predicting none (1.15 against 1.26 J/m²). The work functions of 41 faces, nearly all of elements, were 0.31 eV off, and 0.11 eV too low on average. Works between other compounds, and the distance, are unchecked. About a fifth of the library was added after this comparison: most of its magnets, ordered alloys and semimetals, every crystal of over 24 atoms, and those with Pr, Nd or a noble gas.", "properties": {"work of separation": {"bar": "missed, with an error in a change of 1.18 J/m², against a bar of 0.45 and 1.44 for predicting no change", "least_change_taken_as_resolved": "1.45 J/m²"}, "contact potential": {"bar": "missed, with an error in a change of 0.41 eV, against a bar of 0.30 and 0.82 for predicting no change", "least_change_taken_as_resolved": "0.45 eV"}}}, "warnings": ["Nothing tests whether the two crystals would react, or whether this interface could be grown. Other faces, endings or oxygen contents can give very different values."], "substrate": {"formula": "HfTe2", "space_group": "P-3m1", "lattice_lengths_A": [3.964, 3.964, 6.768], "face": "(0001)", "cells_in_the_ending": 1, "outer_planes_before_relaxing": "Te, Hf at 1.7 Å", "bare_work_function_eV": 4.85}, "film": {"formula": "Sb", "space_group": "R-3m", "lattice_lengths_A": [4.33, 4.33, 11.337], "face": "(0001)", "cells_in_the_ending": 1, "outer_planes_before_relaxing": "Sb, Sb at 1.5 Å", "note": "The lattice lengths are the unstrained crystal's, and the bare levels the strained film's.", "bare_work_function_eV": 4.63}, "fit": "7 cells of Sb(0001) on 9 of HfTe₂(0001), with [5-4-10] along [11-20], in 122.5 Å² and 110 atoms; the film is strained by +3.8% and +3.8% in the plane and −5.2% along its normal", "values": {"work_of_separation_J_per_m2": 0.28, "shortest_distance_across_A": 3.51, "contact_potential_eV": -0.22}, "standard_errors": {}, "definitions": {"work_of_separation_J_per_m2": "The energy to part the interface into two relaxed slabs, with the film still strained.", "shortest_distance_across_A": "The shortest distance between an atom of the substrate and one of the film.", "contact_potential_eV": "The film's work function less the substrate's, on the bare faces that join."}, "search": ["the learned potential PET-MAD, with D3's dispersion, relaxed 32 placings, and has a work of separation of 0.32 J/m² for this one", "HfTe₂ ends, before relaxing and in one cell of its face, in Te, Hf at 1.7 Å", "Sb ends, before relaxing and in one cell of its face, in Sb, Sb at 1.5 Å"], "other_endings": [], "bonding": "shortest distance across 3.51 Å (Sb–Te, the film's atom first); contacts within 1.17 times their covalent radii and 0.7 Å of both atoms' shortest: none", "structure": {"cell_A": [[11.892, 0.0, 0.0], [-5.946, 10.299, 0.0], [0.0, 0.0, 40.32]], "symbols": "Te Hf Te Te Hf Te Te Hf Te Te Hf Te Te Hf Te Te Hf Te Te Hf Te Te Hf Te Te Hf Te Te Hf Te Te Hf Te Te Hf Te Te Hf Te Te Hf Te Te Hf Te Te Hf Te Te Hf Te Te Hf Te Sb Sb Sb Sb Sb Sb Sb Sb Sb Sb Sb Sb Sb Sb Sb Sb Sb Sb Sb Sb Sb Sb Sb Sb Sb Sb Sb Sb Sb Sb Sb Sb Sb Sb Sb Sb Sb Sb Sb Sb Sb Sb Sb Sb Sb Sb Sb Sb Sb Sb Sb Sb Sb Sb Sb Sb", "substrate_atoms": 54, "positions_from_the_learned_potential_A": [[1.98, 1.14, 7.19], [5.94, 10.29, 8.95], [-0.0, 2.29, 10.7], [1.98, 1.14, 14.0], [-5.94, 10.3, 15.77], [-0.02, 2.3, 17.53], [-0.0, 4.57, 7.19], [9.91, 3.42, 8.95], [-1.99, 5.72, 10.7], [-0.0, 4.55, 13.99], [9.9, 3.43, 15.75], [-1.98, 5.75, 17.46], [-1.99, 8.01, 7.19], [7.92, 6.86, 8.95], [-3.97, 9.15, 10.7], [-2.0, 8.03, 13.99], [7.91, 6.88, 15.74], [-3.93, 9.17, 17.51], [5.94, 1.14, 7.19], [-1.99, 10.29, 8.95], [3.96, 2.29, 10.7], [5.97, 1.15, 14.0], [3.98, 0.02, 15.73], [3.97, 2.29, 17.52], [3.96, 4.57, 7.19], [1.98, 3.42, 8.95], [1.98, 5.72, 10.7], [3.97, 4.56, 14.01], [1.98, 3.4, 15.75], [1.96, 5.71, 17.46], [1.98, 8.01, 7.19], [-0.0, 6.86, 8.95], [-0.0, 9.15, 10.7], [2.01, 8.01, 13.99], [-0.0, 6.86, 15.69], [0.03, 9.15, 17.44], [9.91, 1.14, 7.19], [1.98, 10.29, 8.95], [7.92, 2.29, 10.7], [9.94, 1.14, 14.0], [2.02, 10.3, 15.74], [7.94, 2.28, 17.52], [7.92, 4.57, 7.19], [5.94, 3.42, 8.95], [5.94, 5.72, 10.7], [7.92, 4.58, 14.01], [5.96, 3.42, 15.76], [5.95, 5.72, 17.52], [5.94, 8.01, 7.19], [3.96, 6.86, 8.95], [3.96, 9.15, 10.7], [5.95, 8.02, 14.0], [3.97, 6.83, 15.74], [3.98, 9.12, 17.51], [-2.39, 7.26, 33.13], [6.95, 7.75, 31.7], [7.8, 5.29, 29.45], [5.25, 5.78, 28.03], [6.95, 7.75, 25.9], [7.79, 5.3, 24.47], [-2.42, 7.24, 22.24], [6.93, 7.72, 20.79], [-5.79, 10.2, 33.13], [9.5, 0.39, 31.7], [4.4, 8.24, 29.45], [1.85, 8.73, 28.03], [9.5, 0.39, 25.9], [4.4, 8.24, 24.47], [-5.8, 10.21, 22.2], [9.48, 0.44, 20.79], [5.25, 5.79, 33.13], [2.71, 6.28, 31.7], [3.55, 3.82, 29.45], [1.0, 4.31, 28.03], [2.7, 6.27, 25.9], [3.55, 3.81, 24.47], [5.27, 5.78, 22.27], [2.74, 6.3, 20.84], [8.65, 2.84, 33.13], [6.1, 3.33, 31.7], [6.95, 0.88, 29.45], [4.4, 1.37, 28.03], [6.1, 3.33, 25.9], [6.96, 0.88, 24.47], [8.63, 2.85, 22.26], [6.1, 3.35, 20.81], [1.85, 8.73, 33.13], [-0.69, 9.22, 31.7], [0.16, 6.77, 29.45], [-2.4, 7.25, 28.03], [-0.69, 9.22, 25.9], [0.15, 6.76, 24.48], [1.86, 8.77, 22.23], [-0.73, 9.23, 20.85], [1.0, 4.31, 33.13], [-1.54, 4.81, 31.7], [-0.69, 2.35, 29.45], [8.65, 2.84, 28.03], [-1.54, 4.8, 25.9], [-0.69, 2.35, 24.47], [1.04, 4.31, 22.23], [-1.53, 4.78, 20.83], [4.4, 1.37, 33.13], [1.86, 1.86, 31.7], [-3.24, 9.71, 29.45], [-5.79, 10.2, 28.03], [1.85, 1.86, 25.9], [-3.25, 9.71, 24.47], [4.39, 1.4, 22.25], [1.88, 1.87, 20.77]], "relaxed_positions_A": [[1.98, 1.14, 7.19], [5.94, 10.29, 8.95], [-0.0, 2.29, 10.7], [1.98, 1.14, 13.99], [-5.94, 10.3, 15.76], [-0.02, 2.3, 17.51], [-0.0, 4.57, 7.19], [9.91, 3.42, 8.95], [-1.99, 5.72, 10.7], [-0.0, 4.55, 13.97], [9.91, 3.44, 15.72], [-1.99, 5.75, 17.44], [-1.99, 8.01, 7.19], [7.92, 6.86, 8.95], [-3.97, 9.15, 10.7], [-1.99, 8.02, 13.96], [7.92, 6.88, 15.72], [-3.94, 9.17, 17.5], [5.94, 1.14, 7.19], [-1.99, 10.29, 8.95], [3.96, 2.29, 10.7], [5.96, 1.15, 13.98], [3.98, 0.01, 15.71], [3.96, 2.29, 17.49], [3.96, 4.57, 7.19], [1.98, 3.42, 8.95], [1.98, 5.72, 10.7], [3.97, 4.56, 13.99], [1.98, 3.41, 15.73], [1.95, 5.72, 17.43], [1.98, 8.01, 7.19], [-0.0, 6.86, 8.95], [-0.0, 9.15, 10.7], [2.01, 8.01, 13.96], [-0.0, 6.86, 15.67], [0.02, 9.15, 17.42], [9.91, 1.14, 7.19], [1.98, 10.29, 8.95], [7.92, 2.29, 10.7], [9.94, 1.14, 13.99], [2.01, 10.3, 15.71], [7.93, 2.28, 17.49], [7.92, 4.57, 7.19], [5.94, 3.42, 8.95], [5.94, 5.72, 10.7], [7.93, 4.58, 13.99], [5.95, 3.43, 15.73], [5.94, 5.72, 17.49], [5.94, 8.01, 7.19], [3.96, 6.86, 8.95], [3.96, 9.15, 10.7], [5.95, 8.02, 13.99], [3.97, 6.85, 15.71], [3.96, 9.13, 17.49], [-2.39, 7.26, 33.15], [6.96, 7.75, 31.72], [7.8, 5.29, 29.48], [5.25, 5.78, 28.05], [6.96, 7.75, 25.92], [7.8, 5.3, 24.48], [-2.43, 7.23, 22.26], [6.92, 7.72, 20.79], [-5.79, 10.2, 33.15], [9.5, 0.39, 31.72], [4.41, 8.24, 29.48], [1.86, 8.73, 28.05], [9.5, 0.39, 25.92], [4.41, 8.25, 24.49], [-5.8, 10.2, 22.22], [9.48, 0.44, 20.78], [5.26, 5.78, 33.15], [2.71, 6.28, 31.72], [3.56, 3.82, 29.48], [1.01, 4.31, 28.05], [2.71, 6.27, 25.92], [3.56, 3.82, 24.49], [5.27, 5.78, 22.3], [2.74, 6.3, 20.84], [8.65, 2.84, 33.15], [6.11, 3.33, 31.72], [6.96, 0.88, 29.48], [4.4, 1.37, 28.05], [6.11, 3.33, 25.92], [6.96, 0.89, 24.48], [8.62, 2.84, 22.28], [6.1, 3.35, 20.81], [1.86, 8.73, 33.15], [-0.69, 9.22, 31.72], [0.16, 6.76, 29.48], [-2.39, 7.25, 28.05], [-0.69, 9.22, 25.92], [0.16, 6.77, 24.49], [1.85, 8.76, 22.25], [-0.73, 9.23, 20.84], [1.01, 4.31, 33.15], [-1.54, 4.81, 31.72], [-0.69, 2.35, 29.48], [8.65, 2.84, 28.05], [-1.54, 4.8, 25.92], [-0.68, 2.36, 24.49], [1.03, 4.3, 22.25], [-1.53, 4.78, 20.83], [4.41, 1.37, 33.15], [1.86, 1.86, 31.72], [-3.24, 9.71, 29.48], [-5.79, 10.2, 28.05], [1.86, 1.86, 25.92], [-3.24, 9.72, 24.49], [4.39, 1.4, 22.28], [1.87, 1.86, 20.78]], "largest_force_eV_per_A": 0.013}, "run_times": ["structure search with the learned potential PET-MAD and D3 (110 atoms): 115 s on 16 vCPUs (AMD EPYC).", "r²SCAN+rVV10 relaxation of a slab in our DFT code, 3 runs (54 to 110 atoms): 45 to 173 s each on 16 vCPUs (AMD EPYC, Intel Xeon).", "r²SCAN+rVV10 single point of a slab in our DFT code, 3 runs (54 to 110 atoms): 145 to 381 s each on 16 vCPUs (Intel Xeon)."]}